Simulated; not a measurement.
{"formula": "Nb6Mo5Ru", "space_group": "Immm", "property": "optical response and colour of a metal", "method": {"name": "r²SCAN", "program": "dft", "known_error": "In our tests on 21 metals, its reflectance near 633 nm missed the measured one by 4 percentage points in the median, but by 19 to 28 in copper, TiN and AuAl₂, and in an earlier test by 38 in VN."}, "notes": ["The spectrum is that of independent particles, without local fields or spin–orbit coupling. The free electrons' damping isn't calculated, but taken as 0.1 eV. The transitions between bands are smeared by 0.1 eV, and their lifetimes, which would smooth peaks and dips, are left out.", "A reflectance is a flat surface's at normal incidence, and the colour is that of its mirror reflection in daylight. They and ε are means over polarisations. The film is free-standing and has that mean ε, and the sunlight is AM1.5G. The sphere is far smaller than the wavelength, and a value for a range is a mean over photon energy.", "The lowest plasmon is taken as the first energy at which ε₁ rises through zero with an ε₂ under 2, or under 5 if that zero is sharp. The strongest peak of energy loss can lie far higher. Over 8 eV ε₁ often grazes zero, so the plasmon can be many eV wide, and another zero could have counted. Its energy hasn't been tested against measurement."], "structure": {"cell": {"a": 4.538, "b": 6.415, "c": 13.621}, "sites": [["Nb", "4g", 0, 0.2498, 0], ["Nb", "8l", 0, 0.25, 0.3337], ["Mo", "2b", 0, 0.5, 0.5], ["Mo", "4i", 0, 0, 0.1666], ["Mo", "4j", 0.5, 0, 0.3346], ["Ru", "2c", 0.5, 0.5, 0]], "relaxed_in": "r²SCAN", "starting_structure": "a calculated one from the Alexandria database"}, "values": {"unscreened_plasma_energy_of_free_electrons_eV": 6.49, "least_unscreened_plasma_energy_over_polarisations_eV": 6.3, "polarisation_of_plasmon_and_onset": "none, as they are those of the mean ε", "lowest_plasmon_eV": 10.9, "interband_onset_eV": null, "reflectance_percent": {"450 nm": 56, "550 nm": 59, "633 nm": 62, "650 nm": 62}, "permittivity_at_633_nm": {"ε1": -3.9, "ε2": 28}, "interband_ε2": {"0.5 eV": 81, "0.75 eV": 45, "1 eV": 36, "1.25 eV": 34, "1.5 eV": 30, "2 eV": 27, "3 eV": 22, "5 eV": 20}, "plasmonic_quality_−ε1/ε2_at_633_nm": 0.14, "colour_CIELAB": {"L*": 81, "a*": 1, "b*": 3, "C*": 3}, "sunlight_absorbed_by_an_opaque_piece_percent": 33, "daylight_through_a_10_nm_film_percent": 17, "width_of_hyperbolic_range_eV": 0.0, "absorption_of_a_small_sphere_in_water_um2_per_um3": {"400 to 700 nm": 11, "700 to 1350 nm": 3.9}, "mean_interband_ε2_from_800_to_2500_nm": 41}, "ground_state": {"method": "r²SCAN", "program": "dft", "energy_above_hull_meV_per_atom": 0, "magnetic_order": "none"}, "notes_on_the_results": {"notes": ["The free electrons' plasma energy is 6.49 eV (6.3 along a, 6.8 along b and 6.4 along c). The mean ε₁ first rises through zero at 2.66 eV, but with an ε₂ of 23 that is too damped to count as a plasmon. The lowest zero that is sharp, or has little loss, is the plasmon at 10.90 eV.", "The mean ε₂ of the transitions between bands is already over 1 at 0.3 eV, the lowest energy that is looked at, so no onset is given. A clear window, in which it stays under 1 just above the plasmon, is looked for only where the plasmon lies under 5 eV.", "The absorption of a small sphere of it in water has no strong, clear peak between 0.5 and 5 eV, but rises to 26 μm² per μm³ by 5 eV. The sphere's plasmon needs ε₁ near −3.5 and a small ε₂.", "From 2.37 eV to 3.17 eV, ε₁ is negative for one polarisation and positive for another. But to count as hyperbolic it has to be larger in size than ε₂ in both, and no such range is 0.05 eV wide. Within that stretch it comes nearest at 2.90 eV, where ε is 1.1 + 22i along a, −0.90 + 22i along b and −1.1 + 23i along c."]}, "run_times": {"this_property": ["r²SCAN single point with independent-particle optics (12 atoms, 320 k-points, 160-point k-mesh for the optics, 204 bands, k·p interpolation between the k-points): 3.8 min on 4 vCPUs (AMD EPYC)."]}}